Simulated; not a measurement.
{"formula": "RhSi", "space_group": "P2_1/c", "property": "relaxed structure and ground state", "method": {"name": "B3LYP", "program": "dft", "in_general": "The crystal is relaxed with density functional theory in a plane-wave PAW code, using B3LYP, a hybrid functional that was fitted to molecules, with a fifth of exact exchange, with spin. DFT starts from a learned potential's guess (PET-MAD or PET-OMat) where that lies near the starting structure, and from the starting structure too where the guess goes far. A few collinear magnetic orders are tried wherever a moment survives, and the relaxation keeps the starting symmetry unless such an order lowers it. All this is at 0 K, for perfectly ordered crystals, without zero-point energy, spin–orbit coupling, a Hubbard U or long-range dispersion forces. Here r²SCAN relaxes each crystal first and searches its magnetic orders. B3LYP then relaxes it again on a coarser k-mesh, and its energy is corrected to the usual mesh by the change that r²SCAN shows between the two. In HSE06, where we tested it, that leaves an error of about 2 meV per atom in an insulator, and up to 20 in a metal. Where both functionals give a crystal no moments and a gap of over 0.15 eV, and r²SCAN shows that the coarser mesh displaces its structure, that is corrected in the same way."}, "values": {"volume_Å3_per_atom": 13.78, "density_g_per_cm3": 7.89, "formation_energy_eV_per_atom": -0.783, "band_gap_eV": 0.08, "least_direct_gap_eV": 0.71, "magnetic_order": "none"}, "structure": {"cell": {"a": 4.667, "b": 4.544, "c": 5.691, "beta": 114}, "sites": [["Rh", "4e", 0.2034, 0.1354, 0.3698], ["Si", "4e", 0.2825, 0.6427, 0.5431]], "relaxed_in": "B3LYP", "starting_structure": "a measured one from the Crystallography Open Database", "before_relaxation": {"space_group": "P2_1/c", "cell": {"a": 4.588, "b": 4.568, "c": 5.535, "beta": 115.92}, "sites": [["Rh", "4e", 0.1994, 0.1499, 0.3994], ["Si", "4e", 0.303, 0.638, 0.606]]}}, "measured": ["Measured at an unlisted temperature: a = 4.588 Å, b = 4.568 Å, c = 5.535 Å and β = 115.92° (Schellenberg et al., Journal of the Less-Common Metals 109, 261, 1985; COD 1540903). The relaxed volume is 5.7% larger. In the measured cell, the relaxed fractional coordinates put the farthest atom 0.32 Å from its measured place."], "notes_on_the_results": {"notes": ["Relaxed RhSi: space group P2_1/c, 8 atoms in the primitive cell, 13.78 Å³ per atom, 7.89 g/cm³", "Neighbours: Rh has 6 Si at 2.40 to 2.71 Å and 6 Rh at 2.84 to 3.10 Å. Si has 6 Rh at 2.40 to 2.71 Å and 2 Si at 2.62 and 2.80 Å.", "DFT ends in this structure both from the starting structure and from a learned potential's guess. Those two relaxations were in r²SCAN, from whose result B3LYP went on.", "Formation energy: −0.783 eV per atom, from fcc Rh (space group Fm-3m) and Si (space group Fd-3m).", "Magnetism: no moments. No lower state with moments came from a search in r²SCAN, or from a start with high spins in B3LYP.", "r²SCAN had relaxed the crystal to 13.19 Å³ per atom.", "Band gap (B3LYP): 0.08 eV, indirect, from a point near k = (0.21, 0, −0.58) to Γ. The least direct gap is 0.71 eV, at a point near k = (0.25, 0, 0.1). Here k is in the reciprocal axes of the conventional cell. On this structure r²SCAN has no gap."]}, "run_times": {"this_calculation": ["r²SCAN single point, 6 runs (8 atoms): from 6 s (126 k-points) to 17 s (336 k-points, spin-polarised, light settings) on 4 vCPUs (AMD EPYC), summing to 63 s.", "r²SCAN single point, 2 runs (8 atoms, 864 k-points): 5 to 8 s each on 16 vCPUs (AMD EPYC).", "r²SCAN relaxation (8 atoms, 350 k-points, 6 steps): 9 s on 16 vCPUs (AMD EPYC).", "r²SCAN relaxation (8 atoms, 150 k-points, 6 steps): 14 s on 4 vCPUs (AMD EPYC).", "B3LYP single point, 3 runs (8 atoms): from 15 s (126 k-points) to 97 s (126 k-points, spin-polarised) on 16 vCPUs, summing to 2.4 min.", "B3LYP single point (8 atoms, 126 k-points, spin-polarised): 2.6 min on 16 vCPUs (AMD EPYC).", "B3LYP relaxation (8 atoms, 126 k-points, 7 steps): 96 s on 16 vCPUs (Intel Xeon).", "r²SCAN single point with band energies, 2 runs (8 atoms, 420 k-points): 9 s (bands at 540 k-points) and 55 s (bands at 1,888 k-points) on 16 vCPUs.", "r²SCAN single point with band energies (8 atoms, 420 k-points, bands at 16 k-points): 10 s on 4 vCPUs (AMD EPYC).", "B3LYP single point with band energies, 3 runs (8 atoms, 150 k-points): from 31 s (bands at 10 k-points) to 41 s (bands at 9 k-points) on 16 vCPUs (Intel Xeon), summing to 1.8 min.", "Together these used 2.7 vCPU-hours."]}}